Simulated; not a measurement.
{"formula": "BAs", "space_group": "F-43m", "property": "orbital make-up of the electronic states", "method": {"name": "r²SCAN, with Löwdin's projections of the states", "program": "our DFT code", "known_error": "In our tests on 61 crystals, our DFT code and VASP agreed within 0.05 eV on a centre and 1 point on a share nine times in ten, but another choice of orbitals often changes a share by 10 to 60% of itself, and typically moves a centre by 0.1 eV, or by 0.3 for an early metal's d and 0.7 for a metal's p."}, "notes": ["Our DFT code projects the states on free atoms' orbitals, made orthogonal by Löwdin's method, and our own script averages over energy, so counts and shares are approximate.", "A shell's centre is the mean energy of the middle 80% of its filled states, over all its element's atoms, and its marks are the means around their 10% and 90% points. Its count includes its share of the bonds, so a formally empty shell has one too.", "Energies are from the valence-band top, and states are counted down to −17 eV. A shell may have gaps between its marks, so its centre is a mean and needn't be a level. Weight in a distant band can pull a mark far out, and the centre too.", "The shares of the highest filled and the lowest empty state are means over any states that are degenerate with them. Those within 0.3 eV can differ, since a flatter band nearby can outweigh that state.", "The rest of the states lies in shells that aren't named, such as most elements' outer s, or in no orbital, as between the atoms.", "The remaining notes are on the crystal's structure and ground state.", "The gap in r²SCAN is typically 20 to 30% too narrow, by our tests."], "structure": {"cell": {"a": 4.784}, "sites": [["B", "4a", 0, 0, 0], ["As", "4c", 0.25, 0.25, 0.25]], "relaxed_in": "r²SCAN", "starting_structure": "a measured one from the Crystallography Open Database"}, "values": {"filled_shells": {"B 2p": {"electrons_per_atom": 2.6, "centre_eV": null, "lower_mark_eV": null, "upper_mark_eV": -1.8}, "As 4s": {"electrons_per_atom": 1.3, "centre_eV": -12.4, "lower_mark_eV": -14.7, "upper_mark_eV": -6.8}, "As 4p": {"electrons_per_atom": 3.1, "centre_eV": -4.95, "lower_mark_eV": -9.3, "upper_mark_eV": -2.0}}, "shares_within_0.3_eV_of_the_valence_band_top_percent": {"B 2p": 53, "As 4p": 45, "the rest": 2}, "shares_within_0.3_eV_of_the_conduction_band_bottom_percent": {"B 2p": 30, "As 4p": 24, "As 4s": 12, "the rest": 34}, "shares_of_the_highest_filled_state_percent": {"B 2p": 54, "As 4p": 44, "the rest": 2}, "shares_of_the_lowest_empty_state_percent": {"B 2p": 32, "As 4p": 23, "As 4s": 13, "the rest": 32}}, "ground_state": {"method": "r²SCAN", "program": "our DFT code", "energy_above_hull_meV_per_atom": 19, "magnetic_order": "none"}, "notes_on_the_results": {"notes": ["Part of B 2p lies far down, among the s bands, which pull its lower mark down to −12.6 eV, and can pull its centre too, which comes out at −5.06 eV, so neither is given as a value."]}, "run_times": {"this_property": ["Our DFT code, r²SCAN single point with density of states (2 atoms, 9×9×9 k-mesh, 20×20×20 k-mesh for the density of states): 3 s on 4 vCPUs (AMD EPYC)."]}}